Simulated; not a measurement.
{"formula": "LuNi2", "space_group": "Fd-3m", "property": "vacancy", "of": {"defect": "Lu vacancy", "charge": 0}, "method": {"name": "r²SCAN supercell, relaxed in a fixed cell", "program": "dft", "known_error": "In 25 pure metals the vacancy's energy was 0.3 eV from the measured one on average and up to 1.1 eV off; no alloy or metallic compound was checked, and of magnetic compounds only two oxides, whose O vacancies were 0.3 and 0.9 eV too high."}, "notes": ["It is in a supercell of 48 atoms that repeats every 9.9 Å.", "In the compound the chemical potential of Lu is at most its element's, and wherever it is lower, the vacancy costs less by as much."], "caution": "The crystal's structure or ground state is in some doubt; see the notes after the results.", "values": {"formation_energy_with_its_atom_put_in_its_element_eV": 1.05, "the_same_with_no_atom_moved_eV": 2.92, "element_as": "hcp Lu (space group P6_3/mmc, ferromagnetic in r²SCAN, unlike the real metal; the moments lower that metal by about 25 meV per Lu atom)", "change_of_net_moment_muB": 0.0}, "structure": {"origin_choice": 2, "cell": {"a": 7.002}, "sites": [["Lu", "8a", 0.125, 0.125, 0.125], ["Ni", "16d", 0.5, 0.5, 0.5]], "relaxed_in": "r²SCAN", "starting_structure": "a measured one from the Crystallography Open Database"}, "ground_state": {"method": "r²SCAN", "program": "dft", "energy_above_hull_meV_per_atom": 0, "magnetic_order": "none"}, "notes_on_the_results": {"notes": ["Relaxing moves the nearest atoms: 12 Ni by 0.10 Å outwards; 4 Lu by 0.59 Å inwards.", "A learned potential (PET-OMat) gave DFT its first guess, and found no other low minimum by pushing the atoms around this vacancy. From the undistorted crystal, DFT reached the same energy.", "The remaining notes are on the crystal's structure and ground state.", "Learned potentials relaxed some other structures of this formula and put them higher, and DFT didn't calculate them, so one may still be lower."]}, "run_times": {"this_property": ["The learned potential PET-OMat, relaxations of a supercell with a vacancy (47 atoms, 1 defect position): 38 s on 16 vCPUs (Intel Xeon).", "r²SCAN relaxation in a fixed cell, 3 runs (3×3×3 k-mesh): from 36 s (47 atoms, 6 steps) to 47 s (48 atoms, 4 steps) on 16 vCPUs (Intel Xeon), summing to 2.0 min.", "r²SCAN single point, 5 runs (47 atoms): from 28 s (3×3×3 k-mesh, spin-polarised) to 58 s (6×6×6 k-mesh) on 16 vCPUs (Intel Xeon), summing to 3.7 min.", "r²SCAN single point, 3 runs: from 5 s (6 atoms, 6×6×6 k-mesh) to 62 s (47 atoms, 3×3×3 k-mesh) on 4 vCPUs (Intel Xeon), summing to 82 s.", "Together these used 1.8 vCPU-hours.", "Its runs, timed or not, include those on the perfect crystal, but not any shared ones behind its element's energy."]}}